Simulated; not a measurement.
{"formula": "Al2O3", "space_group": "R-3c", "property": "Bader charges", "method": {"name": "r²SCAN, with Bader's analysis of the density", "program": "our DFT code", "known_error": "In our tests on over 100 crystals, our DFT code's and VASP's mean charges of an element differed by 0.01 e in the median, and by about 0.3 e at most, in perchlorates, where our DFT code's match a calculation with all the electrons."}, "notes": ["A Bader charge is not an oxidation state: in a salt it's usually smaller, and in an alloy it also counts how the atoms share the space.", "Our own script averages the atoms' charges, and gives any maximum of the density on a bond between two like atoms of a non-metal or metalloid to those atoms.", "The remaining notes are on the crystal's structure and ground state.", "The gap in r²SCAN is typically 20 to 30% too narrow, by our tests."], "values": {"mean_charges_e": {"Al": 2.59, "O": -1.73}, "mean_basin_volumes_Å3": {"Al": 3.2, "O": 12.0}}, "structure": {"cell": {"a": 4.759, "c": 12.995}, "sites": [["Al", "12c", 0, 0, 0.1481], ["O", "18e", 0.3064, 0, 0.25]], "relaxed_in": "r²SCAN", "starting_structure": "a measured one from the Crystallography Open Database"}, "ground_state": {"method": "r²SCAN", "program": "our DFT code", "energy_above_hull_meV_per_atom": 0, "magnetic_order": "none"}, "run_times": {"this_property": ["Our DFT code, r²SCAN single point with Bader charges (10 atoms, 448 k-points): 5 s on 4 vCPUs (AMD EPYC)."]}}